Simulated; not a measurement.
{"formula": "CaAuZn3", "space_group": "I4mm", "property": "relaxed structure and formation energy", "method": {"name": "r²SCAN", "program": "dft", "known_error": "On alloys and other crystals with few anions or none in our tests, it missed measured formation enthalpies by 0.05 eV per atom and volumes by 1.5% on average. Its competing phases and elements may have used any of our builds. Put on one zero, their energies agreed within 0.13 meV per atom in nine of ten, but about one magnetic run in fifty ended in another state."}, "notes": ["A learned potential took the relaxation's first steps, and DFT finished it. No distortion of lower symmetry was looked for, except any that an order of spins or orbitals brings, so the crystal may be unstable against one.", "The values with spin–orbit coupling rest on a further run, with no atom moved. All the others leave it out.", "The hull is built from a list of measured and predicted phases of these elements, in the same method. Most of those were relaxed by a learned potential and then loosely by DFT, which in a few left the potential's cell as it was.", "In our tests the cohesive energies of 22 transition metals missed by 0.4 eV per atom on average, and a compound carries its elements' errors in proportion.", "The states at the Fermi level are averaged over about 0.1 eV.", "A label such as Zn1 counts that element's sites, in the structure's order.", "The formation energy is relative to fcc Ca, fcc Au and hcp Zn.", "Our list of phases has no other structure of this formula, so none was compared."], "values": {"formation_energy_eV_per_atom": -0.408, "energy_above_hull_meV_per_atom": 37, "cohesive_energy_eV_per_atom": 2.39, "band_gap_eV": 0.0, "states_at_fermi_level_per_eV_per_atom": 0.43, "unenhanced_sommerfeld_coefficient_mJ_per_K2_per_mol_of_atoms": 1.02, "density_g_per_cm3": 7.51, "volume_Å3_per_atom": 19.15, "magnetic_order": "none", "formation_energy_with_spin_orbit_eV_per_atom": -0.418, "band_gap_with_spin_orbit_eV": 0.0, "states_at_fermi_level_with_spin_orbit_per_eV_per_atom": 0.43, "dimensions_of_bonding": 3, "is_polar": true, "nearest_neighbours_Å": {"Zn–Zn": 2.54, "Au–Zn": 2.55, "Ca–Au": 3.14}, "neighbours": {"Ca": "4 Au at 3.14 Å and 12 Zn (4 at 3.18, 4 at 3.50 and 4 at 3.54 Å)", "Au": "5 Zn (1 at 2.55 and 4 at 2.64 Å) and 4 Ca at 3.14 Å", "Zn1": "4 Zn at 2.54 Å, 1 Au at 2.55 Å and 4 Ca at 3.18 Å", "Zn2": "6 Zn (2 at 2.54 and 4 at 2.89 Å), 2 Au at 2.64 Å and 4 Ca (2 at 3.50 and 2 at 3.54 Å) [distorted cuboctahedron]"}, "lowest_mixture_of_other_formulas": [{"formula": "Ca4Zn51", "space_group": "R-3", "share_of_atoms": 0.431, "formation_energy_eV_per_atom": -0.196, "structure_is_from": "the Materials Project"}, {"formula": "Ca3Au4Zn4", "space_group": "Immm", "share_of_atoms": 0.345, "formation_energy_eV_per_atom": -0.619, "structure_is_by_analogy": true}, {"formula": "CaAuZn", "space_group": "Pnma", "share_of_atoms": 0.224, "formation_energy_eV_per_atom": -0.66, "structure_is_by_analogy": true}], "energy_above_that_mixture_meV_per_atom": 37}, "structure": {"cell": {"a": 4.088, "c": 11.463}, "sites": [["Ca", "2a", 0, 0, 0], ["Au", "2a", 0, 0, 0.3935], ["Zn", "2a", 0, 0, 0.6155], ["Zn", "4b", 0, 0.5, 0.2475]], "relaxed_in": "r²SCAN", "before_relaxation": {"source": "a calculated one from the Alexandria database", "space_group": "I4mm", "cell": {"a": 4.113, "c": 11.738}, "sites": [["Ca", "2a", 0, 0, 0], ["Au", "2a", 0, 0, 0.3948], ["Zn", "2a", 0, 0, 0.6146], ["Zn", "4b", 0, 0.5, 0.2476]]}}, "notes_on_the_results": {"notes": ["No lower state came from starting with parallel spins."]}, "run_times": {"relaxation_and_ground_state": ["The learned potential PET-MAD, first guess at the structure, which DFT may not use (5 atoms): 15 s on 4 vCPUs (AMD EPYC).", "r²SCAN single point, 5 runs (5 atoms): from 8 s (400 k-points, spin-polarised, light settings) to 18 s (864 k-points) on 4 vCPUs (Intel Xeon), summing to 68 s.", "r²SCAN relaxation (5 atoms, 400 k-points, 6 steps): 25 s on 4 vCPUs (Intel Xeon).", "r²SCAN single point with band energies (5 atoms, 512 k-points, bands at 187 k-points): 35 s on 4 vCPUs (Intel Xeon).", "r²SCAN single point with density of states (5 atoms, 243 k-points, 1,944-point k-mesh for the density of states): 19 s on 4 vCPUs (Intel Xeon).", "r²SCAN+SOC single point with density of states (5 atoms, 243 k-points, 1,944-point k-mesh for the density of states): 34 s on 16 vCPUs (Intel Xeon).", "Together these used 20 vCPU-minutes."]}}